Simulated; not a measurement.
{"series": "HfO2 with 4 Gd on cation sites, 2 X on cation sites and 2 anion vacancies, in a cell of 32 formula units, stress-free", "what_changes": "the element X", "about": "These values are gathered from the members' own records, and the series may have further members that aren't given here. A pair of members is compared in the methods that have both. The methods disagree on it if two put it in opposite orders, each by more than any stated margin, and it's otherwise too close to tell if one is within that margin. Signs are counted likewise. A percentage is null where the mean size is within the margin. Agreement between methods doesn't show that they're right.", "quantities": [{"quantity": "the monoclinic (P2₁/c) phase's energy over the polar phase's, in meV per formula unit", "methods_and_checks": ["DFT, from structures that the learned potential PET-MAD proposed. Each semilocal functional has its own relaxations, and any other method is a single point on those of r²SCAN+rVV10. The nearest checks against measurements follow, for r²SCAN+rVV10. The tetragonal phase's energy over the monoclinic's at 0 K, against the heats of that change in hot HfO2 and ZrO2: 28% too high on 2 values (mark 30%); the change is 98% off. This missed our marks. Whether the dopants with which one lab found a high remanent polarisation (Y, La, Sr, Ba, Nd, Sm and Er) favour polar over monoclinic HfO2, at 6.25%, more than those with a low one (Al, Ga, In, Mg, Co and Ni): 42 of 42 pairs go the right way. This met our marks. The order within either group wasn't tested. Which way HfO2's phases move with more Y, Sr, Ba, Mg or Ce, against experiment: 5 of 6 go the right way. This met our marks. The wrong one is Mg's."], "members": [{"member": "Si", "note": "Its own record lists a doubt. The cell that is listed as the polar phase is strongly distorted, and lies 33% of the way to the tetragonal phase.", "r²SCAN": -14.5, "PBEsol": -19.0, "LDA": -10.0, "HSE06": -24.7}, {"member": "Ge", "note": "Its own record lists a doubt. Of two searches for the stress-free monoclinic phase, before any neutral vacancy was added, the less distorted cell was kept, which lay 19% of the way to another phase or variant. The other, at 39%, was 5 meV per formula unit lower in r²SCAN+rVV10.", "r²SCAN": -13.6, "PBEsol": -17.0, "LDA": -5.5, "HSE06": -22.3}, {"member": "Ce", "note": "The polar phase isn't kept in PBEsol and LDA. Its own record lists a doubt. The cell that is listed as the polar phase is strongly distorted, and lies 41% of the way to the tetragonal phase.", "r²SCAN": -5.2, "HSE06": -17.2}, {"member": "Ti", "note": "Its own record lists a doubt. The cell that is listed as the polar phase is strongly distorted, and lies 26% of the way to the antipolar phase.", "r²SCAN": -31.4, "PBEsol": -30.7, "LDA": -16.5, "HSE06": -38.4}]}, {"quantity": "the tetragonal (P4₂/nmc) phase's energy over the polar phase's, in meV per formula unit", "methods_and_checks": ["DFT, from structures that the learned potential PET-MAD proposed. Each semilocal functional has its own relaxations, and any other method is a single point on those of r²SCAN+rVV10. The nearest checks against measurements follow, for r²SCAN+rVV10. The tetragonal phase's energy over the monoclinic's at 0 K, against the heats of that change in hot HfO2 and ZrO2: 28% too high on 2 values (mark 30%); the change is 98% off. This missed our marks. Whether the dopants with which one lab found a high remanent polarisation (Y, La, Sr, Ba, Nd, Sm and Er) favour polar over monoclinic HfO2, at 6.25%, more than those with a low one (Al, Ga, In, Mg, Co and Ni): 42 of 42 pairs go the right way. This met our marks. The order within either group wasn't tested. Which way HfO2's phases move with more Y, Sr, Ba, Mg or Ce, against experiment: 5 of 6 go the right way. This met our marks. The wrong one is Mg's."], "members": [{"member": "Si", "note": "Its own record lists a doubt. The cell that is listed as the polar phase is strongly distorted, and lies 33% of the way to the tetragonal phase. The cell that is listed as tetragonal is so only on average. It has distorted with the cell's own period, and only 41% of the Hf and Zr that could have eight bonds keep them. An undistorted tetragonal phase would lie higher.", "r²SCAN": -57.1, "PBEsol": -62.3, "LDA": -73.6, "HSE06": -58.3}, {"member": "Ge", "note": "Its own record lists a doubt. The cell that is listed as tetragonal is so only on average. It has distorted with the cell's own period, and only 46% of the Hf and Zr that could have eight bonds keep them. An undistorted tetragonal phase would lie higher.", "r²SCAN": -35.6, "PBEsol": -38.7, "LDA": -51.9, "HSE06": -39.1}, {"member": "Ce", "note": "The polar phase isn't kept in PBEsol and LDA. Its own record lists a doubt. The cell that is listed as the polar phase is strongly distorted, and lies 41% of the way to the tetragonal phase. The cell that is listed as tetragonal is so only on average. It has distorted with the cell's own period, and only 36% of the Hf and Zr that could have eight bonds keep them. An undistorted tetragonal phase would lie higher.", "r²SCAN": -11.2, "HSE06": -9.9}, {"member": "Ti", "note": "In r²SCAN+rVV10 the tetragonal cell is nearer to the cubic phase than to the tetragonal one. Its own record lists a doubt. The cell that is listed as the polar phase is strongly distorted, and lies 26% of the way to the antipolar phase. The cell that is listed as tetragonal is so only on average. It has distorted with the cell's own period, and only 26% of the Hf and Zr that could have eight bonds keep them. An undistorted tetragonal phase would lie higher.", "r²SCAN": -29.7, "PBEsol": -31.6, "LDA": -38.4, "HSE06": -31.9}]}, {"quantity": "the polar phase's gap, in eV", "methods_and_checks": ["DFT, from structures that the learned potential PET-MAD proposed. Each semilocal functional has its own relaxations, and any other method is a single point on those of r²SCAN+rVV10. The gap counts a defect's level. The nearest checks against measurements follow. The HSE06 gap, against a film of Hf0.5Zr0.5O2: 6% too high on 1 value (mark 10%). This met our marks."], "members": [{"member": "Si", "note": "Its own record lists a doubt. The cell that is listed as the polar phase is strongly distorted, and lies 33% of the way to the tetragonal phase.", "r²SCAN+rVV10": 4.44, "r²SCAN": 4.61, "PBEsol": 3.96, "LDA": 3.92, "HSE06": 5.57}, {"member": "Ge", "r²SCAN+rVV10": 4.13, "r²SCAN": 4.16, "PBEsol": 3.38, "LDA": 3.39, "HSE06": 5.27}, {"member": "Ce", "note": "The polar phase isn't kept in PBEsol and LDA. Its own record lists a doubt. The cell that is listed as the polar phase is strongly distorted, and lies 41% of the way to the tetragonal phase.", "r²SCAN+rVV10": 2.07, "r²SCAN": 2.05, "HSE06": 3.52}, {"member": "Ti", "note": "Its own record lists a doubt. The cell that is listed as the polar phase is strongly distorted, and lies 26% of the way to the antipolar phase.", "r²SCAN+rVV10": 3.38, "r²SCAN": 3.38, "PBEsol": 3.01, "LDA": 3.02, "HSE06": 4.6}], "agreement": {"margin": 0.03, "all methods": {"on_each_member's_sign": {"agree": 4, "disagree": 0}, "on_each_pair's_order": {"agree": 6, "disagree": 0}}, "r²SCAN against r²SCAN+rVV10": {"on_each_member's_sign": {"agree": 4, "disagree": 0}, "on_each_pair's_order": {"agree": 6, "disagree": 0}, "mean_difference": 0.045, "mean_absolute_difference_in_changes_between_members_as_percent_of_their_mean_size": 7.6}, "HSE06 against r²SCAN+rVV10": {"on_each_member's_sign": {"agree": 4, "disagree": 0}, "on_each_pair's_order": {"agree": 6, "disagree": 0}, "mean_difference": 1.23, "mean_absolute_difference_as_percent_of_the_mean_size": 35.2, "mean_absolute_difference_in_changes_between_members_as_percent_of_their_mean_size": 13.2}, "PBEsol against r²SCAN+rVV10": {"on_each_member's_sign": {"agree": 3, "disagree": 0}, "on_each_pair's_order": {"agree": 3, "disagree": 0}, "mean_difference": -0.533, "mean_absolute_difference_as_percent_of_the_mean_size": 13.4, "mean_absolute_difference_in_changes_between_members_as_percent_of_their_mean_size": 35.8}, "LDA against r²SCAN+rVV10": {"on_each_member's_sign": {"agree": 3, "disagree": 0}, "on_each_pair's_order": {"agree": 3, "disagree": 0}, "mean_difference": -0.54, "mean_absolute_difference_as_percent_of_the_mean_size": 13.6, "mean_absolute_difference_in_changes_between_members_as_percent_of_their_mean_size": 35.8}}}, {"quantity": "the barrier to uniform reversal across the cation planes, in meV per formula unit", "methods_and_checks": ["DFT, from structures that the learned potential PET-MAD proposed. Each semilocal functional has its own relaxations, and any other method is a single point on those of r²SCAN+rVV10. A barrier is its top over the starting state, so it leaves out the larger climb from any lower structure on the way. Barriers have no measured values. The nearest checks against measurements follow, for r²SCAN+rVV10. The steepest slope of a uniform reversal's energy against its polarisation, on the route where it's least, against the coercive fields along c of (111) HfO2 films with Ce, Y or Zr: 7.7 times as large on 5 values (mark 50%). This missed our marks. Films switch by nuclei and moving walls."], "members": [{"member": "Si", "note": "Its own record lists a doubt. The cell that is listed as the polar phase is strongly distorted, and lies 33% of the way to the tetragonal phase.", "r²SCAN+rVV10": 191.6, "r²SCAN": 207.8, "PBEsol": 184.4, "LDA": 173.3, "HSE06": 218.5}, {"member": "Ge", "note": "Its own record lists a doubt. On the route across the cation planes, in r²SCAN+rVV10, r²SCAN, PBEsol and LDA, an atom ends on another site than its own, as when it fills a vacancy. That hop is part of the route's energies and of the charge that it moves.", "r²SCAN+rVV10": 177.2, "r²SCAN": 189.1, "PBEsol": 172.1, "LDA": 168.9, "HSE06": 202.9}, {"member": "Ce", "note": "No value, as the reversed state distorted past our own limits for counting it as that phase, or changed its variant."}, {"member": "Ti", "note": "Its own record lists a doubt. The cell that is listed as the polar phase is strongly distorted, and lies 26% of the way to the antipolar phase.", "r²SCAN+rVV10": 155.2, "r²SCAN": 157.4, "PBEsol": 149.3, "LDA": 156.5, "HSE06": 164.6}], "agreement": {"margin": 2.0, "all methods": {"on_each_member's_sign": {"agree": 3, "disagree": 0}, "on_each_pair's_order": {"agree": 3, "disagree": 0}}, "r²SCAN against r²SCAN+rVV10": {"on_each_member's_sign": {"agree": 3, "disagree": 0}, "on_each_pair's_order": {"agree": 3, "disagree": 0}, "mean_difference": 10.1, "mean_absolute_difference_as_percent_of_the_mean_size": 5.8, "mean_absolute_difference_in_changes_between_members_as_percent_of_their_mean_size": 38.5}, "PBEsol against r²SCAN+rVV10": {"on_each_member's_sign": {"agree": 3, "disagree": 0}, "on_each_pair's_order": {"agree": 3, "disagree": 0}, "mean_difference": -6.07, "mean_absolute_difference_as_percent_of_the_mean_size": 3.5, "mean_absolute_difference_in_changes_between_members_as_percent_of_their_mean_size": 5.8}, "LDA against r²SCAN+rVV10": {"on_each_member's_sign": {"agree": 3, "disagree": 0}, "on_each_pair's_order": {"agree": 3, "disagree": 0}, "mean_difference": -8.43, "mean_absolute_difference_as_percent_of_the_mean_size": 5.3, "mean_absolute_difference_in_changes_between_members_as_percent_of_their_mean_size": 53.8}, "HSE06 against r²SCAN+rVV10": {"on_each_member's_sign": {"agree": 3, "disagree": 0}, "on_each_pair's_order": {"agree": 3, "disagree": 0}, "mean_difference": 20.7, "mean_absolute_difference_as_percent_of_the_mean_size": 11.8, "mean_absolute_difference_in_changes_between_members_as_percent_of_their_mean_size": 48.1}}}, {"quantity": "the barrier on the lowest free path found, in meV per formula unit", "methods_and_checks": ["DFT, from structures that the learned potential PET-MAD proposed. Each semilocal functional has its own relaxations, and any other method is a single point on those of r²SCAN+rVV10. A barrier is its top over the starting state, so it leaves out the larger climb from any lower structure on the way. On a free path the rows of atoms needn't reverse in step, so its barrier depends on the cell's size. The main method is r²SCAN+rVV10. The other methods have only the saddle that is highest in the main one. Barriers have no measured values. The nearest checks against measurements follow, for r²SCAN+rVV10. The steepest slope of a uniform reversal's energy against its polarisation, on the route where it's least, against the coercive fields along c of (111) HfO2 films with Ce, Y or Zr: 7.7 times as large on 5 values (mark 50%). This missed our marks. Films switch by nuclei and moving walls."]}, {"quantity": "the polarisation that reverses across the cation planes, in μC/cm²", "methods_and_checks": ["DFT, from structures that the learned potential PET-MAD proposed. Each semilocal functional has its own relaxations, and any other method is a single point on those of r²SCAN+rVV10. The nearest checks against measurements follow, for r²SCAN+rVV10. The polarisation by the tetragonal route, against spontaneous ones inferred from Y-doped HfO2 films: 12% off on 3 values (mark 20%). This met our marks. That polarisation, against √3 times the remanent one of (111) HfO2 films with Ce, Y or Zr: 2.1 times as large on 5 values (mark 20%); the changes are 46% off; 2 of 2 go the right way. This missed our marks. A remanent value counts only the part of a film that is polar and switches."], "members": [{"member": "Si", "note": "Its own record lists a doubt. The cell that is listed as the polar phase is strongly distorted, and lies 33% of the way to the tetragonal phase.", "r²SCAN+rVV10": 75.7, "r²SCAN": 78.1, "PBEsol": 75.5, "LDA": 74.3}, {"member": "Ge", "note": "Its own record lists a doubt. On the route across the cation planes, in r²SCAN+rVV10, r²SCAN, PBEsol and LDA, an atom ends on another site than its own, as when it fills a vacancy. That hop is part of the route's energies and of the charge that it moves.", "r²SCAN+rVV10": 74.2, "r²SCAN": 74.5, "PBEsol": 74.0, "LDA": 75.3}, {"member": "Ce", "note": "No value, as the reversed state distorted past our own limits for counting it as that phase, or changed its variant."}, {"member": "Ti", "note": "Its own record lists a doubt. The cell that is listed as the polar phase is strongly distorted, and lies 26% of the way to the antipolar phase.", "r²SCAN+rVV10": 70.1, "r²SCAN": 70.6, "PBEsol": 70.0, "LDA": 70.5}], "agreement": {"margin": 0.3, "all methods": {"on_each_member's_sign": {"agree": 3, "disagree": 0}, "on_each_pair's_order": {"agree": 2, "disagree": 1}}, "r²SCAN against r²SCAN+rVV10": {"on_each_member's_sign": {"agree": 3, "disagree": 0}, "on_each_pair's_order": {"agree": 3, "disagree": 0}, "mean_difference": 1.07, "mean_absolute_difference_as_percent_of_the_mean_size": 1.5, "mean_absolute_difference_in_changes_between_members_as_percent_of_their_mean_size": 37.5}, "PBEsol against r²SCAN+rVV10": {"on_each_member's_sign": {"agree": 3, "disagree": 0}, "on_each_pair's_order": {"agree": 3, "disagree": 0}, "mean_difference": -0.167, "mean_absolute_difference_as_percent_of_the_mean_size": 0.2, "mean_absolute_difference_in_changes_between_members_as_percent_of_their_mean_size": 1.8}, "LDA against r²SCAN+rVV10": {"on_each_member's_sign": {"agree": 3, "disagree": 0}, "on_each_pair's_order": {"agree": 2, "disagree": 1}, "mean_difference": 0.0333, "mean_absolute_difference_as_percent_of_the_mean_size": 1.3, "mean_absolute_difference_in_changes_between_members_as_percent_of_their_mean_size": 44.6}}}]}